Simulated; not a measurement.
{"formula": "Tl4PaS4", "space_group": "C2/m", "property": "magnetic ground state among collinear orders", "method": {"name": "r²SCAN+rVV10", "program": "dft", "known_error": "On compounds of Ce, Yb and the actinides in our tests, it told rightly whether a magnet has a net moment or is an antiferromagnet in 29 of 41, and gave moments to 30 of 43 that have no magnetic order. Its competing phases and elements may have used any of our builds. Put on one zero, their energies agreed within 0.13 meV per atom in nine of ten, but about one magnetic run in fifty ended in another state."}, "notes": ["The moments are spins alone, and a site's is that within a sphere whose radius is about 0.4 of its atom's shortest bond.", "The values with spin–orbit coupling rest on a further run, with no atom moved and the spins started along c. All the others leave it out.", "Few compounds of Pa have been made, so a missing competing phase is likelier than usual.", "A partly filled 5f shell has several states in r²SCAN, and a calculation can end in one that is up to 0.1 eV per atom above the lowest, with another gap and another ranking of the magnetic orders.", "The moments on protactinium are the spins alone, without the orbital moment, which opposes the spin and is usually as large or larger. The real moments on protactinium, and their order, may be quite different, or they may vanish.", "The fillings of the 5f orbitals in these states weren't compared, so some of the difference between them may not be a coupling of the spins.", "r²SCAN puts the filled 5f levels of protactinium too high and the empty ones too low, so the real gap may be much wider than r²SCAN's.", "The ground state's two gaps alone don't show whether spin–orbit coupling has inverted the bands.", "With spin–orbit coupling a gap in r²SCAN+rVV10 is usually too narrow, unless the bands are inverted, so it needn't be nearer the real one than the gap without."], "caution": "Some of these results are doubtful; see the notes after them.", "values": {"magnetic_order": "antiferromagnetic", "kind_of_order_is_decided_in_this_method": true, "net_moment_μB_per_formula_unit": 0.0, "site_moments_μB": {"Pa": [0.9, -0.9]}, "with_spin_orbit": {"sizes_of_spin_moments_μB": {"Pa": 0.78}}, "without_it_on_the_same_k_points": {"sizes_of_spin_moments_μB": {"Pa": 0.9}}, "list_of_orders": [{"order": "the ground state's order (spins opposed in all of the Pa–Pa pairs at 4.01 Å, half at 7.32 Å and half at 9.18 Å)", "energy_meV_per_magnetic_atom": -11.5}, {"order": "spins opposed in none of the Pa–Pa pairs at 4.01 Å, all at 7.32 Å and all at 9.18 Å (0.6 μB on Pa)", "energy_meV_per_magnetic_atom": -2.5}, {"order": "spins opposed in none of the Pa–Pa pairs at 4.01 Å, all at 7.32 Å and none at 9.18 Å (0.6 μB on Pa)", "energy_meV_per_magnetic_atom": -1.7}, {"order": "spins opposed in none of the Pa–Pa pairs at 4.01 Å, none at 7.32 Å and all at 9.18 Å (0.6 μB on Pa)", "energy_meV_per_magnetic_atom": -0.7}, {"order": "parallel spins (0.6 μB on Pa)", "energy_meV_per_magnetic_atom": 0}]}, "structure": {"cell": {"a": 13.788, "b": 4.124, "c": 10.422, "beta": 121.49}, "sites": [["Tl", "4i", 0.1892, 0, 0.7595], ["Tl", "4i", 0.4178, 0, 0.6011], ["Pa", "2a", 0, 0, 0], ["S", "4i", 0.1713, 0, 0.2926], ["S", "4i", 0.394, 0, 0.0563]], "relaxed_in": "r²SCAN+rVV10", "starting_structure": "a guess, made by putting other elements into another crystal's structure, and relaxing or resizing it with learned potentials"}, "ground_state": {"method": "r²SCAN+rVV10", "program": "dft", "energy_above_hull_meV_per_atom": 0}, "notes_on_the_results": {"notes": ["By their coarse meshes of k-points, the list's energies can be several meV off.", "Spins are opposed in all of the Pa–Pa pairs at 4.12 Å. The spins form alternating (1 1 −1) layers, 3.8 Å apart.", "This is the lowest state found from six collinear starts. The list's distances and energies, per Pa, are from rougher runs with fewer k-points, on the structure relaxed from parallel spins. With the two compared states relaxed and with the full k-points, this state lies 64 meV per Pa below parallel spins. The list leaves out the state without moments, which lies at +195. In the list, the states at −2.5, −1.7, −0.7 and 0 are metals.", "This order ends lower than in the list, after a relaxation that strains the crystal by up to 2.9% and shifts atoms by up to 0.04 Å."]}}